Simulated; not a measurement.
{"formula": "Sr3Cu", "space_group": "Cmcm", "property": "electric field gradients and quadrupole couplings", "method": {"name": "r²SCAN+rVV10", "program": "dft", "known_error": "In our tests on 74 crystals, 83 quadrupole couplings of various elements lay typically 10% from the measured ones, and within 25% four times in five, though small ones can be far off."}, "notes": ["The gradients are for atoms at rest. Vzz is the tensor's principal value of largest size. A coupling is the size of eQVzz/h, for the isotope's tabulated quadrupole moment Q (Stone, IAEA, INDC(NDS)-0833, 2021). A site's number counts its element's sites in the structure's order."], "caution": "Some of these results are doubtful; see the notes after them.", "structure": {"cell": {"a": 4.272, "b": 14.125, "c": 10.77}, "sites": [["Sr", "4c", 0, 0.0888, 0.25], ["Sr", "8f", 0, 0.3565, 0.0717], ["Cu", "4c", 0, 0.7518, 0.25]], "relaxed_in": "r²SCAN+rVV10", "starting_structure": "a calculated one from the Alexandria database"}, "values": {"sites": {"Sr1": {"Vzz_1e21_V_per_m2": 2.76, "asymmetry": 0.72, "isotope": "87Sr", "quadrupole_coupling_size_MHz": 20.3, "highest_NQR_line_MHz": 3.24}, "Sr2": {"Vzz_1e21_V_per_m2": 1.2, "asymmetry": 0.67, "isotope": "87Sr", "quadrupole_coupling_size_MHz": 8.86, "highest_NQR_line_MHz": 1.42}, "Cu": {"Vzz_1e21_V_per_m2": -2.76, "asymmetry": 0.79, "Vzz_axis": "along c", "isotope": "63Cu", "quadrupole_coupling_size_MHz": 14.7, "highest_NQR_line_MHz": 8.07}}}, "ground_state": {"method": "r²SCAN+rVV10", "program": "dft", "energy_above_hull_meV_per_atom": 66, "magnetic_order": "none"}, "notes_on_the_results": {"notes": ["By Löwdin's projections, Cu's d orbitals hold 9.78 electrons, and dxy + dx²−y² − (dxz + dyz)/2 − dz² is 0.00, with z along the axis of Vzz. These counts move charge from anions to cations, so they compare only between sites with like neighbours, and to about 0.03 electron. A positive imbalance makes Vzz more positive, but uneven p orbitals, which aren't counted, often outweigh it.", "At Sr1 and Sr2, a coarser mesh of k-points may change the gradient by up to a quarter, or by 0.04 × 10²¹ V/m² where it is small.", "The remaining notes are on the crystal's structure and ground state.", "No moments are counted, by the atomic spheres and the net moment, but the run that gives the ground state's energy is spin-polarised, which the real crystal may not be. Its spin density's absolute value adds up to 0.29 μB per atom. Other results here may be for a state without spin."]}, "run_times": {"this_property": ["r²SCAN+rVV10 single point with electric field gradients, 2 runs (8 atoms): 29 s (600 k-points) and 53 s (1,280 k-points) on 16 vCPUs (AMD EPYC).", "r²SCAN+rVV10 single point, 2 runs (8 atoms, 288 k-points, spin-polarised): 3.5 to 5.2 min each on 16 vCPUs (AMD EPYC).", "Together these used 2.7 vCPU-hours."]}}